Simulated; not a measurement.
{"formula": "LaZnAsO", "space_group": "P4/nmm", "property": "electric field gradients and quadrupole couplings", "method": {"name": "r²SCAN", "program": "dft", "known_error": "In our tests on 74 crystals, 83 quadrupole couplings of various elements lay typically 10% from the measured ones, and within 25% four times in five, though small ones can be far off."}, "notes": ["The gradients are for atoms at rest. Vzz is the tensor's principal value of largest size. A coupling is the size of eQVzz/h, for the isotope's tabulated quadrupole moment Q (Stone, IAEA, INDC(NDS)-0833, 2021)."], "structure": {"origin_choice": 2, "cell": {"a": 4.09, "c": 9.109}, "sites": [["La", "2c", 0.25, 0.25, 0.3662], ["Zn", "2a", 0.75, 0.25, 0], ["As", "2c", 0.25, 0.25, 0.8314], ["O", "2b", 0.75, 0.25, 0.5]], "relaxed_in": "r²SCAN", "starting_structure": "a calculated one from the Materials Project"}, "values": {"sites": {"La": {"Vzz_1e21_V_per_m2": 9.31, "asymmetry": 0.0, "isotope": "139La", "quadrupole_coupling_size_MHz": 46.4, "highest_NQR_line_MHz": 9.94}, "Zn": {"Vzz_1e21_V_per_m2": -0.75, "asymmetry": 0.0, "isotope": "67Zn", "quadrupole_coupling_size_MHz": 2.22, "highest_NQR_line_MHz": 0.665}, "As": {"Vzz_1e21_V_per_m2": -0.64, "asymmetry": 0.0, "Vzz_axis": "along c", "isotope": "75As", "quadrupole_coupling_size_MHz": 4.78, "highest_NQR_line_MHz": 2.39}, "O": {"Vzz_1e21_V_per_m2": 0.51, "asymmetry": 0.0, "isotope": "17O", "quadrupole_coupling_size_MHz": 0.318, "highest_NQR_line_MHz": 0.096}}}, "ground_state": {"method": "r²SCAN", "program": "dft", "energy_above_hull_meV_per_atom": 0, "magnetic_order": "none"}, "notes_on_the_results": {"notes": ["By Löwdin's projections, As's p orbital along the axis of Vzz holds 1.50 electrons, and the two across it 1.49 each on average. These counts move charge from anions to cations, so they compare only between sites with like neighbours, and to about 0.03 electron. So small an imbalance says little about the gradient.", "The remaining notes are on the crystal's structure and ground state.", "At its size, the gap in r²SCAN is typically 20 to 40% too narrow, by our tests, and can be under half the real one."]}, "run_times": {"this_property": ["r²SCAN single point with electric field gradients (8 atoms, 256 k-points): 13 s on 4 vCPUs (Intel Xeon).", "r²SCAN single point (8 atoms, 256 k-points): 7 s on 4 vCPUs (AMD EPYC).", "Together these used 80 vCPU-seconds."]}}